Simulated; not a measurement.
{"series": "Ions by the loss of H from SnH₃₋ₙFₙ, in the gas", "what_changes": "the number of H ligands that F replaces, n", "about": "These values are gathered from the members' own records, and the series may have further members that aren't given here. A pair of members is compared in the methods that have both. The methods disagree on it if two put it in opposite orders, each by more than any stated margin, and it's otherwise too close to tell if one is within that margin. Signs are counted likewise. A percentage is null where the mean size is within the margin. Agreement between methods doesn't show that they're right.", "quantities": [{"quantity": "the threshold at 0 K of dissociative attachment, with the electron on what is lost, in eV", "methods_and_checks": ["A threshold is the least energy that an electron has to bring for the parts at rest, with no barrier or resonance calculated, and a negative one means that the step gives out energy. Single points in PySCF, in a triple-zeta basis with diffuse functions (quadruple zeta for CCSD(T)), on ωB97X-D3(BJ) structures, with a shared spin–orbit shift and, unless the value is vertical, zero-point energy. A member may never have been made. Each ion has the lowest form that any start reached. Other isomers weren't searched for, and may lie lower. Thresholds of attachment aren't checked against measurements."], "members": [{"member": "e⁻ + SnH3 → SnH2 + H⁻", "ωB97M-V": 1.27, "PBE0-D3(BJ)": 1.45, "r²SCAN-D4": 1.48, "B2GP-PLYP-D3(BJ)": 1.43, "CCSD(T)": 1.29}, {"member": "e⁻ + SnH2F → SnHF + H⁻", "ωB97M-V": 0.77, "PBE0-D3(BJ)": 0.95, "r²SCAN-D4": 0.97, "B2GP-PLYP-D3(BJ)": 0.91, "CCSD(T)": 0.77}, {"member": "e⁻ + SnHF2 → SnF2 + H⁻", "ωB97M-V": 0.05, "PBE0-D3(BJ)": 0.24, "r²SCAN-D4": 0.26, "B2GP-PLYP-D3(BJ)": 0.17, "CCSD(T)": 0.05}], "agreement": {"margin": 0.05, "all methods": {"on_each_member's_sign": {"agree": 2, "disagree": 0, "too_close_to_tell": 1}, "on_each_pair's_order": {"agree": 3, "disagree": 0}}, "PBE0-D3(BJ) against ωB97M-V": {"on_each_member's_sign": {"agree": 2, "disagree": 0, "too_close_to_tell": 1}, "on_each_pair's_order": {"agree": 3, "disagree": 0}, "mean_difference": 0.183, "mean_absolute_difference_as_percent_of_the_mean_size": 26.3, "mean_absolute_difference_in_changes_between_members_as_percent_of_their_mean_size": 0.8}, "r²SCAN-D4 against ωB97M-V": {"on_each_member's_sign": {"agree": 2, "disagree": 0, "too_close_to_tell": 1}, "on_each_pair's_order": {"agree": 3, "disagree": 0}, "mean_difference": 0.207, "mean_absolute_difference_as_percent_of_the_mean_size": 29.7, "mean_absolute_difference_in_changes_between_members_as_percent_of_their_mean_size": 0.8}, "B2GP-PLYP-D3(BJ) against ωB97M-V": {"on_each_member's_sign": {"agree": 2, "disagree": 0, "too_close_to_tell": 1}, "on_each_pair's_order": {"agree": 3, "disagree": 0}, "mean_difference": 0.14, "mean_absolute_difference_as_percent_of_the_mean_size": 20.1, "mean_absolute_difference_in_changes_between_members_as_percent_of_their_mean_size": 3.3}, "CCSD(T) against ωB97M-V": {"on_each_member's_sign": {"agree": 2, "disagree": 0, "too_close_to_tell": 1}, "on_each_pair's_order": {"agree": 3, "disagree": 0}, "mean_difference": 0.00667, "mean_absolute_difference_as_percent_of_the_mean_size": 1.0, "mean_absolute_difference_in_changes_between_members_as_percent_of_their_mean_size": 1.6}}}, {"quantity": "the threshold at 0 K of dissociative ionisation, in eV", "methods_and_checks": ["A threshold is the least energy that an electron has to bring for the parts at rest, with no barrier or resonance calculated, and a negative one means that the step gives out energy. Single points in PySCF, in a triple-zeta basis with diffuse functions (quadruple zeta for CCSD(T)), on ωB97X-D3(BJ) structures, with a shared spin–orbit shift and, unless the value is vertical, zero-point energy. A member may never have been made. Each ion has the lowest form that any start reached. Other isomers weren't searched for, and may lie lower. The check that follows covers only the members that are marked as within it. On 16 measured thresholds of dissociative ionisation (of halomethanes, three hydrides and three carbonyls), ωB97M-V is off by a mean of 0.25 eV (2.1%), which passes the limit of 3% that was set beforehand, as do its trends."], "members": [{"member": "e⁻ + SnH3 → SnH2⁺ (as loosely held pieces) + H + 2 e⁻", "note": "SnH2⁺ has 2 stretched or broken Sn–H bonds (2.47 Å) and 1 new H–H contact at a bonding distance (0.76 Å). Without the long bonds, its pieces are Sn (Hirshfeld charge +0.86) and H2 (Hirshfeld charge +0.14). So this value isn't comparable with an intact ion's.", "ωB97M-V": 9.75, "PBE0-D3(BJ)": 9.78, "r²SCAN-D4": 9.97, "B2GP-PLYP-D3(BJ)": 9.56, "CCSD(T)": 9.76}, {"member": "e⁻ + SnH2F → SnHF⁺ + H + 2 e⁻", "ωB97M-V": 10.9, "PBE0-D3(BJ)": 10.81, "r²SCAN-D4": 10.87, "B2GP-PLYP-D3(BJ)": 10.77, "CCSD(T)": 10.93}, {"member": "e⁻ + SnHF2 → SnF2⁺ + H + 2 e⁻", "ωB97M-V": 11.86, "PBE0-D3(BJ)": 11.77, "r²SCAN-D4": 11.82, "B2GP-PLYP-D3(BJ)": 11.81, "CCSD(T)": 11.93}], "agreement": {"margin": 0.05, "all methods": {"on_each_member's_sign": {"agree": 3, "disagree": 0}, "on_each_pair's_order": {"agree": 3, "disagree": 0}}, "PBE0-D3(BJ) against ωB97M-V": {"on_each_member's_sign": {"agree": 3, "disagree": 0}, "on_each_pair's_order": {"agree": 3, "disagree": 0}, "mean_difference": -0.05, "mean_absolute_difference_as_percent_of_the_mean_size": 0.6, "mean_absolute_difference_in_changes_between_members_as_percent_of_their_mean_size": 5.7}, "r²SCAN-D4 against ωB97M-V": {"on_each_member's_sign": {"agree": 3, "disagree": 0}, "on_each_pair's_order": {"agree": 3, "disagree": 0}, "mean_difference": 0.05, "mean_absolute_difference_as_percent_of_the_mean_size": 0.9, "mean_absolute_difference_in_changes_between_members_as_percent_of_their_mean_size": 12.3}, "B2GP-PLYP-D3(BJ) against ωB97M-V": {"on_each_member's_sign": {"agree": 3, "disagree": 0}, "on_each_pair's_order": {"agree": 3, "disagree": 0}, "mean_difference": -0.123, "mean_absolute_difference_as_percent_of_the_mean_size": 1.1, "mean_absolute_difference_in_changes_between_members_as_percent_of_their_mean_size": 6.6}, "CCSD(T) against ωB97M-V": {"on_each_member's_sign": {"agree": 3, "disagree": 0}, "on_each_pair's_order": {"agree": 3, "disagree": 0}, "mean_difference": 0.0367, "mean_absolute_difference_as_percent_of_the_mean_size": 0.3, "mean_absolute_difference_in_changes_between_members_as_percent_of_their_mean_size": 2.8}}}, {"quantity": "the threshold at 0 K of dissociative attachment, with the electron on what remains, in eV", "methods_and_checks": ["A threshold is the least energy that an electron has to bring for the parts at rest, with no barrier or resonance calculated, and a negative one means that the step gives out energy. Single points in PySCF, in a triple-zeta basis with diffuse functions (quadruple zeta for CCSD(T)), on ωB97X-D3(BJ) structures, with a shared spin–orbit shift and, unless the value is vertical, zero-point energy. A member may never have been made. Each ion has the lowest form that any start reached. Other isomers weren't searched for, and may lie lower. Thresholds of attachment aren't checked against measurements."], "members": [{"member": "e⁻ + SnH3 → SnH2⁻ + H", "ωB97M-V": 0.9, "PBE0-D3(BJ)": 0.8, "r²SCAN-D4": 0.81, "B2GP-PLYP-D3(BJ)": 0.83, "CCSD(T)": 0.84}, {"member": "e⁻ + SnH2F → SnHF⁻ + H", "ωB97M-V": 0.41, "PBE0-D3(BJ)": 0.33, "r²SCAN-D4": 0.37, "B2GP-PLYP-D3(BJ)": 0.31, "CCSD(T)": 0.36}, {"member": "e⁻ + SnHF2 → SnF2⁻ + H", "ωB97M-V": -0.26, "PBE0-D3(BJ)": -0.3, "r²SCAN-D4": -0.22, "B2GP-PLYP-D3(BJ)": -0.36, "CCSD(T)": -0.28}], "agreement": {"margin": 0.05, "all methods": {"on_each_member's_sign": {"agree": 3, "disagree": 0}, "on_each_pair's_order": {"agree": 3, "disagree": 0}}, "PBE0-D3(BJ) against ωB97M-V": {"on_each_member's_sign": {"agree": 3, "disagree": 0}, "on_each_pair's_order": {"agree": 3, "disagree": 0}, "mean_difference": -0.0733, "mean_absolute_difference_as_percent_of_the_mean_size": 14.0, "mean_absolute_difference_in_changes_between_members_as_percent_of_their_mean_size": 5.2}, "r²SCAN-D4 against ωB97M-V": {"on_each_member's_sign": {"agree": 3, "disagree": 0}, "on_each_pair's_order": {"agree": 3, "disagree": 0}, "mean_difference": -0.03, "mean_absolute_difference_as_percent_of_the_mean_size": 10.8, "mean_absolute_difference_in_changes_between_members_as_percent_of_their_mean_size": 11.2}, "B2GP-PLYP-D3(BJ) against ωB97M-V": {"on_each_member's_sign": {"agree": 3, "disagree": 0}, "on_each_pair's_order": {"agree": 3, "disagree": 0}, "mean_difference": -0.09, "mean_absolute_difference_as_percent_of_the_mean_size": 17.2, "mean_absolute_difference_in_changes_between_members_as_percent_of_their_mean_size": 2.6}, "CCSD(T) against ωB97M-V": {"on_each_member's_sign": {"agree": 3, "disagree": 0}, "on_each_pair's_order": {"agree": 3, "disagree": 0}, "mean_difference": -0.0433, "mean_absolute_difference_as_percent_of_the_mean_size": 8.3, "mean_absolute_difference_in_changes_between_members_as_percent_of_their_mean_size": 3.4}}}]}